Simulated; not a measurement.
{"formula": "Pt3AuBi8", "space_group": "R-3", "property": "Bader charges", "method": {"name": "r²SCAN+rVV10, with Bader's analysis of the density", "program": "our DFT code", "known_error": "In our tests on over 100 crystals, our DFT code's and VASP's mean charges of an element differed by 0.01 e in the median, and by about 0.3 e at most, in perchlorates, where our DFT code's match a calculation with all the electrons."}, "notes": ["A Bader charge is not an oxidation state: in a salt it's usually smaller, and in an alloy it also counts how the atoms share the space.", "Our own script averages the atoms' charges, and gives any maximum of the density on a bond between two like atoms of a non-metal or metalloid to those atoms.", "Electrons between the atoms, as in an electride, count as an atom's unless the density has a maximum there.", "The values leave out spin–orbit coupling."], "values": {"mean_charges_e": {"Pt": -0.85, "Au": -0.68, "Bi": 0.41}, "mean_basin_volumes_Å3": {"Pt": 24.2, "Au": 25.1, "Bi": 26.9}}, "structure": {"cell": {"a": 9.603, "c": 11.746}, "sites": [["Pt", "9d", 0.5, 0, 0.5], ["Au", "3b", 0, 0, 0.5], ["Bi", "6c", 0, 0, 0.1291], ["Bi", "18f", 0.0058, 0.259, 0.6259]], "relaxed_in": "r²SCAN+rVV10", "starting_structure": "a calculated one, made by putting other elements into a structure from the Materials Project or the Crystallography Open Database and relaxing it with the learned potential PET-OMat"}, "ground_state": {"method": "r²SCAN+rVV10", "program": "our DFT code", "energy_above_hull_meV_per_atom": 7, "magnetic_order": "none"}, "run_times": {"this_property": ["Our DFT code, r²SCAN+rVV10 single point with Bader charges (12 atoms, 275 k-points): 16 s on 16 vCPUs (AMD EPYC)."]}}